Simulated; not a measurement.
{"material": "amorphous Si₄₂Al₄₀Zr₁₈ oxide", "nominal_atomic_percent": {"Al": 14.29, "O": 64.29, "Si": 15.0, "Zr": 6.43}, "how_its_cells_were_made": "The learned potential PET-MAD-S 1.6 cooled 6 melts of about 98 atoms (starting temperature 3800 to 4300 K) at 83 to 95 K/ps, with its pressure corrected to DFT's, to 45% of their starting temperature, and then to 300 K in a few ps. VASP, in r²SCAN+rVV10 without spin, then relaxed each glass's atoms and volume at 0 K. Springs kept the hot anions from pairing. So fast a quench leaves more disorder than a real glass has, and the composition may really crystallise or unmix.", "cell": "Number 1 of 6. One cell's values scatter about the glass's.", "atoms_in_the_cell": {"Al": 14, "O": 63, "Si": 15, "Zr": 6}, "structure": {"method": "A learned potential's quench, last relaxed in r²SCAN+rVV10 by our DFT code.", "cubic_cell_side_angstrom": 10.819, "positions_angstrom": {"Al": [[2.39, 3.59, 10.64], [5.74, 1.36, 2.4], [2.14, 2.83, 5.66], [1.03, 1.14, 3.74], [5.98, 10.59, 5.38], [2.52, 9.35, 8.0], [0.77, 5.58, 6.04], [1.29, 4.4, 8.41], [10.43, 6.11, 3.38], [5.57, 9.27, 1.47], [9.34, 2.1, 8.68], [8.49, 9.65, 4.82], [4.92, 2.68, 5.4], [3.53, 7.91, 5.37]], "O": [[2.95, 0.16, 8.36], [7.47, 7.5, 7.63], [4.47, 6.88, 6.63], [6.1, 3.85, 6.3], [7.9, 2.34, 7.82], [1.25, 1.23, 5.6], [4.4, 6.56, 4.08], [2.87, 4.95, 2.85], [10.34, 1.47, 2.95], [1.98, 2.92, 1.33], [2.98, 8.92, 3.69], [2.3, 2.75, 9.01], [2.56, 0.64, 3.08], [1.32, 3.99, 6.62], [9.14, 5.71, 9.63], [7.21, 0.0, 4.05], [7.46, 1.84, 1.9], [3.65, 4.0, 5.12], [0.78, 7.4, 3.3], [9.51, 8.79, 6.19], [4.2, 9.04, 0.44], [9.45, 0.3, 5.23], [8.89, 9.43, 8.67], [4.26, 0.14, 5.07], [10.8, 10.12, 10.45], [6.08, 7.9, 2.57], [2.29, 6.28, 5.26], [2.46, 8.93, 6.33], [10.3, 5.58, 4.97], [10.33, 0.73, 8.12], [0.13, 5.86, 7.71], [6.62, 3.31, 10.63], [10.26, 3.6, 8.5], [5.25, 8.71, 4.97], [9.12, 6.16, 2.22], [3.53, 2.21, 6.69], [6.89, 6.59, 4.86], [4.97, 10.5, 2.62], [8.97, 3.79, 0.9], [8.35, 5.0, 7.19], [8.74, 8.68, 3.4], [4.82, 1.94, 8.99], [1.09, 4.73, 10.25], [10.13, 7.77, 0.57], [0.4, 4.83, 2.31], [1.78, 8.07, 10.54], [0.71, 9.39, 8.08], [1.52, 2.97, 3.93], [5.33, 2.37, 3.71], [6.15, 1.45, 6.11], [5.06, 1.42, 0.79], [5.42, 5.86, 8.64], [2.77, 5.46, 8.28], [1.15, 9.46, 1.77], [0.67, 9.97, 4.21], [3.57, 8.0, 8.82], [8.74, 1.65, 10.27], [3.98, 6.46, 0.09], [7.28, 9.74, 6.34], [7.01, 6.53, 0.54], [8.28, 2.86, 5.17], [7.16, 9.49, 0.87], [4.18, 3.8, 10.72]], "Si": [[5.15, 2.49, 10.47], [1.34, 8.86, 3.24], [3.32, 5.37, 4.33], [8.27, 8.82, 7.29], [7.26, 2.65, 6.42], [8.02, 2.58, 0.52], [3.67, 10.51, 3.65], [9.57, 5.1, 8.21], [1.67, 3.86, 2.58], [0.52, 8.82, 0.44], [3.38, 1.71, 8.25], [3.39, 7.9, 10.54], [5.8, 7.46, 4.08], [3.96, 6.46, 8.09], [10.33, 10.13, 8.93]], "Zr": [[6.67, 5.91, 6.73], [8.61, 1.55, 3.76], [0.3, 10.37, 6.14], [10.07, 5.38, 0.54], [5.7, 5.46, 10.62], [8.21, 8.01, 1.64]]}}, "density": {"method": "The volume that VASP's r²SCAN+rVV10 gave after the learned potential's quench.", "known_error": "It was 4% from the measured density (root mean square) in 45 oxide glasses and dense films.", "g_per_cm3": 3.09}, "thermal_conductivity": {"method": "Calculated by the harmonic theory of Allen and Feldman, in r²SCAN+rVV10 without spin, by our plane-wave PAW DFT code. That relaxed the cell's atoms again at its volume, to 0.003 eV/Å, and found its force constants by perturbation theory, at 500 eV and Γ. They were interpolated to 4×4×4 wavevectors, with the long-ranged forces of the Born charges. A mode's diffusivity sums its couplings to the others by the heat flux, and we gave that sum's delta function a Gaussian's standard deviation of 1.5 meV, which is four spacings of the lower half of the modes. The modes have Bose–Einstein statistics, and the structure is frozen at every temperature. Anharmonicity, the long free paths of sound waves, any electrons' heat and a film's interfaces are left out.", "known_error": "It usually reads low, and it failed its check on films. For about 55 bulk oxide glasses at room temperature, it gave a median 0.8 of the measured value, and 0.65 to 1.1 for eight in ten. About a quarter of those were measured as diffusivities, which we multiplied by our own heat capacities. For 19 oxide and nitride films the median was 0.8 too, but that range was 0.5 to 1.6, and it predicted the changes between one laboratory's films no better than assuming none. In–Zn and In–Ga–Zn oxides read 0.45 to 0.75, and no oxide of Hf or Zr could be checked. Other temperatures are nearly unchecked, and the cold values can be much lower still, as Si₃N₄'s was at 100 K.", "at_300_k_w_per_m_k": 0.893, "along_x_y_and_z_at_300_k_w_per_m_k": [0.89, 0.847, 0.943], "by_temperature_w_per_m_k": {"100 K": 0.415, "150 K": 0.596, "200 K": 0.726, "250 K": 0.822, "300 K": 0.893, "400 K": 0.988, "500 K": 1.05, "600 K": 1.08}}, "dielectric_response": {"method": "Perturbation theory in r²SCAN+rVV10 by our DFT code, on a shifted 2×2×2 mesh, with the ions' part from the harmonic modes at Γ. One soft mode can dominate that part in a cell.", "known_error": "These weren't themselves checked against measurements. In 356 oxide cells both constants were a median 2% above those of a method in VASP, whose static constant erred by about 25% against measured oxides. That one was 1.6 to 1.8 times too high for five of nine films with much La or Zr, and only 0.4 to 0.6 of the four highest measured constants, those of Nb₂O₅, SrTa₂O₆, LaLuO₃ and a bismuth borate.", "electronic_dielectric_constant": 2.75, "static_dielectric_constant": 7.24, "mean_born_charges_e": {"Al": 2.82, "O": -1.83, "Si": 3.27, "Zr": 4.5}}, "run_times": ["r²SCAN+rVV10 relaxation, perturbation theory with a field and Allen–Feldman sums in our DFT code (98 atoms): 363 s on 16 vCPUs (AMD EPYC)."]}